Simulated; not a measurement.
{"formula": "Ca3Rh9Sn3Si2", "space_group": "P-62m", "property": "Mössbauer parameters", "of": {"nucleus": "119Sn"}, "method": {"name": "r²SCAN", "program": "dft", "known_error": "In our tests its isomer shifts missed 27 measured ones by 0.12 mm/s on average, and its splittings were typically a quarter off, and too large for tin(II)."}, "notes": ["The parameters are for atoms at rest. Velocities are for the γ ray of 23.87 keV. The splitting has the sign of eQVzz, for the excited level's tabulated quadrupole moment Q of −132 mb (Stone, IAEA, INDC(NDS)-0833, 2021).", "The isomer shift is against CaSnO₃ or SnO₂, from the density at the nucleus by a straight line that is fitted to the measured shifts of 27 sites. How well it ranks similar crystals hasn't been tested.", "Spin–orbit coupling is left out, which can move the gradients at and beside Sn. In our tests it moved some heavy elements' by next to nothing, and Bi's in Bi₂Se₃ by over half."], "structure": {"cell": {"a": 9.996, "c": 3.316}, "sites": [["Ca", "3f", 0.4053, 0, 0], ["Rh", "3g", 0.1621, 0, 0.5], ["Rh", "6k", 0.1875, 0.706, 0.5], ["Sn", "3f", 0.7613, 0, 0], ["Si", "2c", "1/3", "2/3", 0]], "relaxed_in": "r²SCAN", "starting_structure": "a guess, made by putting other elements into another crystal's structure, and relaxing or resizing it with learned potentials"}, "values": {"sites": {"Sn": {"isomer_shift_mm_per_s": 1.44, "quadrupole_splitting_mm_per_s": -0.82, "Vzz_1e21_V_per_m2": 9.82, "asymmetry": 0.12, "Vzz_axis": "along c"}}}, "ground_state": {"method": "r²SCAN", "program": "dft", "energy_above_hull_meV_per_atom": 0, "magnetic_order": "none"}, "notes_on_the_results": {"notes": ["By Löwdin's projections, Sn's valence shell holds 1.28 s and 2.75 p electrons, of which the p orbital along the axis of Vzz holds 0.81 electrons, and the two across it 0.97 each on average. These counts move charge from anions to cations, so they compare only between sites with like neighbours, and to about 0.03 electron. In our tests an imbalance of under 0.2 electron followed the gradient poorly. In a few test crystals an s electron was worth about +3.6 mm/s of shift, and a p electron −0.4."]}, "run_times": {"this_property": ["r²SCAN single point with electric field gradients (17 atoms, 931 k-points): 27 s on 16 vCPUs (AMD EPYC).", "r²SCAN single point with electric field gradients (17 atoms, 375 k-points): 41 s on 4 vCPUs (AMD EPYC).", "r²SCAN single point (17 atoms, 375 k-points): 66 s on 4 vCPUs (AMD EPYC).", "Together these used 14 vCPU-minutes."]}}